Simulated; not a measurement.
{"kind": "a ferroelectric domain wall's energy and its barrier to moving", "material": "LiNbO₃", "phase": "the lithium niobate structure (R3c, on hexagonal axes), whose non-polar parent is R-3c", "condition": "a bulk crystal strained across its polar axis, by +3% in both directions, with c relaxed, as in a film", "wall": "180° wall on (11-20), the Y wall", "method": "Plane-wave PAW DFT at 0 K, with no applied field and no zero-point energy, in our DFT code, whose builds are named with the runs below. The main method is r²SCAN+rVV10, on whose forces the structures were relaxed. The periodic cell has 110 sites and two walls, and is 29 Å long. Its first two vectors are the single domain's, and its third was free, under that domain's own stress, so that the energies are enthalpies. The two domains were joined at a plane and relaxed, from 2 starts. The learned potential PET-MAD then relaxed 15 shaken or shifted copies of one wall, and DFT tried 1 of the other forms that it found. The step is a climbing elastic band of 15 images, on which one wall moves by 2.64 Å to its next like place, everywhere at once. PET-MAD relaxed 2 starting paths, and DFT 1 of them, with steps that the potential proposed. Since the path can have several humps, each method's barrier is its highest single point among the images that lie over 60% of the way up its band, or up the main method's, less any that ties with the top. LDA and HSE06 may have a lower path of their own, or a higher point between two images. All that was done again in r²SCAN and PBEsol, each from its own relaxed crystal. The values in LDA and HSE06 are single points on the main method's structures, stretched to each one's own lattice, which tend to agree better than separate relaxations would. Our DFT code's energies are on a 4×4×1 k-mesh through Γ, where the relaxations and the images of the band had a coarser, shifted 2×4×1, on which a barrier and its field can be a tenth higher, at a cutoff of 540 eV (510 in HSE06). Its search for lower electronic states was on for each of those points, which were closed shells, without spin. A real wall moves far more easily, by small nuclei and with the help of heat.", "numerical_checks": "In a few early wurtzites and PbTiO₃, VASP's wall energies and barriers on the same structures lay within 3% of these. In 19 walls a search three times as wide changed no energy by over 0.1%, and lowered no barrier by over 3.4 mJ/m² (7%). In short cells of 17 wurtzites and PbTiO₃ the RPA's wall energies lay 3 to 14% over r²SCAN's, and its barriers within 9%. In AgI, CuI and CuBr its energies were 25 to 290% higher, and its barriers up to 41%. In nine fluorites its energies lay within 3%, but for the Pbca wall's, which were about 10 mJ/m² (35 to 71%) lower, and its barriers were up to 54% higher. In longer cells GaN's values moved by under 1%, and the energy and barrier of PbTiO₃'s 90° wall by 1.5 and 11%.", "series": ["The 180° wall on (11-20), the Y wall, in bulk LiNbO₃ that is strained across its polar axis, changing the biaxial strain"], "lab_check": "No measured barrier or binding energy was found, nor any directly measured wall energy, so those are unchecked. The main method met all three marks on walls' structure, which were set beforehand. Across LiNbO₃'s Y wall Nb's shift changes by 55.5 pm, against an imaged 55 (1% more), and goes from −90% to +90% in 4.8 Å, against 2.6 to 5.2 (arXiv:1807.06525). The Y wall is 11% lower than the X wall, and is the one that real domains favour (as quoted in arXiv:1611.02059).", "wall_energy_mJ_per_m2": {"r²SCAN+rVV10": 154.5, "r²SCAN": 157.0, "PBEsol": 128.2, "LDA": 107.7, "HSE06": 160.5}, "barrier_to_one_step_mJ_per_m2": {"r²SCAN+rVV10": 35.2, "r²SCAN": 35.3, "PBEsol": 31.1, "HSE06": 35.2}, "frame": "The wall lies in the xy plane, with the domain A above it and B below, and a step moves it upwards, so that B grows. From the non-polar parent, A's cations are shifted against its anions towards +x, and B's towards −x, and at a 90° wall both towards +z as well. A row is a line of atoms along x.", "in_r²SCAN+rVV10": {"single_domain": {"lattice_Å": {"a": 5.27, "c": 13.611}, "tensile_stress_GPa": {"a": 6.3, "c": 0.0}, "change_of_polarisation_as_the_wall_passes_by_Berry_phases_µC_per_cm2": 155.9}, "expansion_across_the_wall_pm": -5, "offset_of_A's_Nb_lattice_from_B's_along_x_and_y_pm": [29, 8], "width_2ξ_of_a_tanh_profile_Å": 2.7, "largest_polar_shift_along_y_in_the_wall_Å": 0.04, "rows_across_the_wall": {"columns": "element, height above the wall (Å), shift along x (Å) from the middle of its 6 oxygens, or for Li of the triangle that it passes through", "rows": ["Nb -6.6 -0.270", "Li -6.6 -0.682", "Nb -3.9 -0.254", "Li -3.9 -0.666", "Nb -1.3 -0.191", "Li -1.3 -0.562", "Nb 1.3 0.192", "Li 1.3 0.563", "Nb 4.0 0.256", "Li 4.0 0.667", "Nb 6.6 0.274", "Li 6.6 0.680"]}, "bonds_and_charges": {"about": "An ion's neighbours are the counter-ions within 1.27 times the mean of its three shortest bonds.", "in_a_domain": {"Li": {"ions_by_number_of_neighbours": {"6": 2}, "shortest_mean_longest_bond_Å": [2.126, 2.194, 2.266], "least_and_most_Bader_charge": [0.91, 0.91]}, "Nb": {"ions_by_number_of_neighbours": {"6": 2}, "shortest_mean_longest_bond_Å": [1.884, 2.012, 2.141], "least_and_most_Bader_charge": [2.87, 2.87]}, "O": {"least_and_most_Bader_charge": [-1.26, -1.26]}}, "within_2.9_Å_of_the_wall": {"O": {"least_and_most_Bader_charge": [-1.32, -1.23]}, "Li": {"ions_by_number_of_neighbours": {"6": 4}, "shortest_mean_longest_bond_Å": [2.053, 2.206, 2.484], "least_and_most_Bader_charge": [0.91, 0.91]}, "Nb": {"ions_by_number_of_neighbours": {"6": 4}, "shortest_mean_longest_bond_Å": [1.869, 2.002, 2.15], "least_and_most_Bader_charge": [2.88, 2.89]}}, "the_same_at_the_top_of_the_step": {"Li": {"ions_by_number_of_neighbours": {"3": 1, "6": 5}, "shortest_mean_longest_bond_Å": [1.98, 2.191, 2.533], "least_and_most_Bader_charge": [0.91, 0.91]}, "Nb": {"ions_by_number_of_neighbours": {"6": 6}, "shortest_mean_longest_bond_Å": [1.871, 2.003, 2.154], "least_and_most_Bader_charge": [2.88, 2.9]}, "O": {"least_and_most_Bader_charge": [-1.31, -1.24]}}}, "step": {"wall's_area_in_the_cell_Å2": 41.4, "images'_energies_meV": [0, 7, 22, 40, 56, 69, 79, 87, 93, 96, 95, 95, 75, 51, 11, 2, 0], "share_of_the_step's_dipole_by_formal_charges": [0.0, 0.05, 0.1, 0.15, 0.21, 0.27, 0.34, 0.41, 0.48, 0.55, 0.58, 0.59, 0.73, 0.88, 0.95, 0.98, 1.0], "furthest_move": "Li, by 1.05 Å", "field_that_would_tilt_every_image_below_the_start_to_first_order_MV_per_cm": 2.5}}, "in_r²SCAN": {"lattice_Å": {"a": 5.292, "c": 13.67}, "tensile_stress_GPa": {"a": 6.0, "c": 0.0}, "change_of_polarisation_as_the_wall_passes_by_Berry_phases_µC_per_cm2": 158.5, "width_2ξ_Å": 2.7}, "in_PBEsol": {"lattice_Å": {"a": 5.287, "c": 13.604}, "tensile_stress_GPa": {"a": 5.7, "c": 0.0}, "change_of_polarisation_as_the_wall_passes_by_Berry_phases_µC_per_cm2": 151.5, "width_2ξ_Å": 2.6}, "band_edges": {"about": "On the k-mesh, with the potentials lined up in the middles of the domains.", "r²SCAN+rVV10": {"gap_of_a_single_domain_eV": 3.95, "gap_of_the_cell_with_walls_eV": 3.49, "shifts_of_its_valence_and_conduction_edges_eV": [0.05, -0.41]}, "HSE06": {"gap_of_a_single_domain_eV": 4.929, "gap_of_the_cell_with_walls_eV": 4.452, "shifts_of_its_valence_and_conduction_edges_eV": [0.05, -0.43]}}, "structure_in_r²SCAN+rVV10": {"about": "The atoms within 5.5 Å of the plane where the domains were joined, in Å.", "cell": [[13.611, 0.0, 0.0], [-4.537, 3.043, 0.0], [4.536, 1.522, 28.898]], "atoms": ["O 1.078 -0.317 -4.999", "O 5.595 0.133 -4.901", "O 10.135 -0.145 -4.569", "Li 7.215 1.434 -3.917", "Li 0.380 1.370 -3.945", "Nb 4.212 1.387 -3.934", "Nb -2.605 1.394 -3.942", "O 3.312 -0.131 -3.306", "O 12.398 0.164 -2.970", "O 3.344 2.732 -2.868", "O 5.607 1.223 -2.350", "O 10.090 1.672 -2.306", "O 1.035 1.392 -1.967", "Li 2.651 -0.065 -1.321", "Li 9.512 -0.067 -1.379", "Nb -0.324 -0.120 -1.277", "Nb 6.497 -0.146 -1.344", "O 7.833 1.405 -0.687", "O 3.182 1.666 -0.265", "O -1.334 1.245 -0.321", "O -3.570 2.748 0.262", "O 5.485 0.128 0.316", "O 5.392 3.011 0.683", "Li 8.250 1.440 1.372", "Li 1.501 1.438 1.314", "Nb 4.475 1.492 1.270", "Nb 11.266 1.518 1.337", "O -1.423 3.024 1.963", "O 12.156 0.151 2.349", "O 3.134 2.746 2.301", "O 5.360 1.209 2.966", "O 9.883 1.681 2.868", "O 0.838 1.502 3.303", "Li -0.765 3.051 3.939", "Li 6.008 2.976 3.912", "Nb 9.014 3.024 3.928", "Nb 2.216 3.023 3.934", "O 7.621 1.523 4.564", "O 3.068 1.692 4.990", "O 12.171 1.244 4.902"]}, "run_times": ["r²SCAN+rVV10 relaxation of the unit cell in our DFT code, with starts or steps proposed by the learned potential PET-MAD, and its Berry phases, 2 runs (10 atoms): 75 to 77 s each on 8 vCPUs (AMD EPYC).", "r²SCAN+rVV10 relaxations and elastic bands of a clean wall in our DFT code, with starts or steps proposed by the learned potential PET-MAD (110 atoms): 777 s on 16 vCPUs (AMD EPYC).", "r²SCAN+rVV10 elastic band in our DFT code, repeated with more images, with starts or steps proposed by the learned potential PET-MAD, 2 runs (110 atoms): 482 to 1,180 s each on 16 vCPUs (AMD EPYC, Intel Xeon).", "r²SCAN+rVV10 single points in our DFT code, with a search for lower electronic states (110 atoms): 1,001 s on 16 vCPUs (AMD EPYC).", "LDA relaxation of the unit cell in our DFT code, with starts or steps proposed by the learned potential PET-MAD, and its Berry phases, 2 runs (10 atoms): 43 to 51 s each on 8 vCPUs (AMD EPYC).", "LDA single points in our DFT code, with a search for lower electronic states (110 atoms): 229 s on 16 vCPUs (AMD EPYC).", "HSE06 relaxation of the unit cell in our DFT code, with starts or steps proposed by the learned potential PET-MAD, 2 runs (10 atoms): 101 to 138 s each on 8 vCPUs (AMD EPYC).", "HSE06 single points in our DFT code, with a search for lower electronic states (110 atoms): 182 s on one H100.", "r²SCAN relaxation of the unit cell in our DFT code, with starts or steps proposed by the learned potential PET-MAD, and its Berry phases, 2 runs (10 atoms): 76 to 94 s each on 8 vCPUs (AMD EPYC).", "r²SCAN relaxations and elastic bands of a clean wall in our DFT code, with starts or steps proposed by the learned potential PET-MAD (110 atoms): 1,107 s on 16 vCPUs (AMD EPYC).", "r²SCAN elastic band in our DFT code, repeated with more images, with starts or steps proposed by the learned potential PET-MAD, 2 runs (110 atoms): 448 to 1,285 s each on 16 vCPUs (AMD EPYC).", "r²SCAN single points in our DFT code, with a search for lower electronic states (110 atoms): 1,208 s on 16 vCPUs (AMD EPYC).", "PBEsol relaxation of the unit cell in our DFT code, with starts or steps proposed by the learned potential PET-MAD, and its Berry phases, 2 runs (10 atoms): 45 to 50 s each on 8 vCPUs (AMD EPYC).", "PBEsol relaxations and elastic bands of a clean wall in our DFT code, with starts or steps proposed by the learned potential PET-MAD (110 atoms): 697 s on 16 vCPUs (AMD EPYC).", "PBEsol elastic band in our DFT code, repeated with more images, with starts or steps proposed by the learned potential PET-MAD, 2 runs (110 atoms): 338 to 760 s each on 16 vCPUs (AMD EPYC).", "PBEsol single points in our DFT code, with a search for lower electronic states (110 atoms): 419 s on 16 vCPUs (AMD EPYC)."]}